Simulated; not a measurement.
{"formula": "Ce3Si2", "space_group": "P4/mbm", "property": "a calculation that gave no result", "of": {"calculation": "a vacancy", "settings": {"element": "Si"}}, "method": {"name": "a vacancy, for the crystal as relaxed in r²SCAN", "program": "dft"}, "notes": ["The remaining notes are on the crystal's structure and ground state.", "r²SCAN leaves the 4f electron of trivalent Ce at the Fermi level, which can make an insulator a metal. A partly filled 4f shell has several states in r²SCAN, and a calculation can end in one that is up to 0.1 eV per atom above the lowest.", "r²SCAN can give a metal moments that are too large, or that the real one lacks, and can choose the wrong order."], "caution": "The crystal's structure or ground state is in some doubt; see the notes after the results.", "structure": {"cell": {"a": 7.793, "c": 4.241}, "sites": [["Ce", "2a", 0, 0, 0], ["Ce", "4h", 0.178, 0.678, 0.5], ["Si", "4g", 0.3893, 0.8893, 0]], "relaxed_in": "r²SCAN", "starting_structure": "a calculated one from the Materials Project"}, "ground_state": {"method": "r²SCAN", "program": "dft", "energy_above_hull_meV_per_atom": 17, "magnetic_order": "ferrimagnetic", "kind_of_order_is_decided_in_this_method": false}, "notes_on_the_results": {"notes": ["The calculation didn't finish.", "The remaining notes are on the crystal's structure and ground state.", "The magnetic order is undecided, since the lowest states are too close to rank with confidence.", "In its magnetic order, a distortion strains the crystal by up to 0.3% and shifts atoms by up to 0.02 Å, which is averaged out in the structure that is given."]}, "run_times": {"this_calculation": ["The learned potential PET-OMat, relaxations of a supercell with a vacancy (59 atoms, 4 defect positions): 40 s on 16 vCPUs (Intel Xeon).", "r²SCAN relaxation in a fixed cell, with its SCF unconverged, 7 runs (59 atoms, 16 k-points, spin-polarised): from 28 min to 4.3 h (3 steps) on 16 vCPUs, summing to 8.3 h.", "r²SCAN relaxation in a fixed cell, out of memory, 4 runs (59 atoms, 16 k-points, spin-polarised): 1 to 2 s each on 32 vCPUs (AMD EPYC), summing to 5 s.", "r²SCAN relaxation in a fixed cell, unfinished (59 atoms, 16 k-points, spin-polarised): 5.0 h on 16 vCPUs (Intel Xeon).", "r²SCAN single point, with its SCF unconverged, 2 runs (20 atoms, spin-polarised): 3.3 min (48 k-points) and 9.6 min (288 k-points) on 16 vCPUs.", "r²SCAN single point (20 atoms, 288 k-points, spin-polarised): 24 min on 32 vCPUs (AMD EPYC).", "r²SCAN single point (20 atoms, 48 k-points, spin-polarised): 9.2 min on 16 vCPUs (AMD EPYC).", "Together these used 231 vCPU-hours."]}}